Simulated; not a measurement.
{"formula": "Sc4Ir2Cu", "space_group": "R-3m", "property": "optical response and colour of a metal", "method": {"name": "r²SCAN", "program": "dft", "known_error": "In our tests on 21 metals, its reflectance near 633 nm missed the measured one by 4 percentage points in the median, but by 19 to 28 in copper, TiN and AuAl₂, and in an earlier test by 38 in VN."}, "notes": ["The spectrum is that of independent particles, without local fields or spin–orbit coupling. The free electrons' damping isn't calculated, but taken as 0.1 eV. The transitions between bands are smeared by 0.1 eV, and their lifetimes, which would smooth peaks and dips, are left out.", "A reflectance is a flat surface's at normal incidence, and the colour is that of its mirror reflection in daylight. They and ε are means over polarisations. The film is free-standing and has that mean ε, and the sunlight is AM1.5G. The sphere is far smaller than the wavelength, and a value for a range is a mean over photon energy.", "The lowest plasmon is taken as the first energy at which ε₁ rises through zero with an ε₂ under 2, or under 5 if that zero is sharp. The strongest peak of energy loss can lie far higher. Over 8 eV ε₁ often grazes zero, so the plasmon can be many eV wide, and another zero could have counted. Its energy hasn't been tested against measurement."], "values": {"unscreened_plasma_energy_of_free_electrons_eV": 4.11, "least_unscreened_plasma_energy_over_polarisations_eV": 3.92, "polarisation_of_plasmon_and_onset": "none, as they are those of the mean ε", "lowest_plasmon_eV": 12.44, "interband_onset_eV": null, "reflectance_percent": {"450 nm": 39, "550 nm": 46, "633 nm": 51, "650 nm": 51}, "permittivity_at_633_nm": {"ε1": 0.15, "ε2": 17}, "interband_ε2": {"0.5 eV": 32, "0.75 eV": 26, "1 eV": 16, "1.25 eV": 20, "1.5 eV": 20, "2 eV": 16, "3 eV": 11, "5 eV": 11}, "colour_CIELAB": {"L*": 74, "a*": 0, "b*": 8, "C*": 8}, "sunlight_absorbed_by_an_opaque_piece_percent": 49, "daylight_through_a_10_nm_film_percent": 31, "width_of_hyperbolic_range_eV": 0.0, "absorption_of_a_small_sphere_in_water_um2_per_um3": {"400 to 700 nm": 17, "700 to 1350 nm": 6.7}, "mean_interband_ε2_from_800_to_2500_nm": 22}, "structure": {"cell": {"a": 4.538, "c": 21.947}, "sites": [["Sc", "6c", 0, 0, 0.128], ["Sc", "6c", 0, 0, 0.3787], ["Ir", "6c", 0, 0, 0.2525], ["Cu", "3a", 0, 0, 0]], "relaxed_in": "r²SCAN", "starting_structure": "a calculated one from the Alexandria database"}, "ground_state": {"method": "r²SCAN", "program": "dft", "energy_above_hull_meV_per_atom": 4, "magnetic_order": "none"}, "notes_on_the_results": {"notes": ["The free electrons' plasma energy is 4.11 eV (4.2 across c and 3.9 along c). The mean ε₁ first rises through zero at 1.03 eV, but with an ε₂ of 18 that is too damped to count as a plasmon. The lowest zero that is sharp, or has little loss, is the plasmon at 12.44 eV.", "Up to 8 eV, the mean ε₂ of the transitions between bands has local peaks of 21 at 1.4 eV and 13 at 4.6 eV. It is already over 1 at 0.3 eV, the lowest energy that is looked at, so no onset is given. A clear window, in which it stays under 1 just above the plasmon, is looked for only where the plasmon lies under 5 eV.", "At 633 nm, by axis, ε is 0.69 + 17i across c and −0.93 + 18i along c. Depending on the polarisation, it reflects 50% across c and 53% along c, a contrast of 3 points.", "The absorption of a small sphere of it in water has no strong, clear peak between 0.5 and 5 eV, but rises to 47 μm² per μm³ by 5 eV. The sphere's plasmon needs ε₁ near −3.5 and a small ε₂.", "From 1.90 eV to 2.13 eV, ε₁ is negative for one polarisation and positive for another, and that is the widest of several such stretches. But to count as hyperbolic it has to be larger in size than ε₂ in both, and no such range is 0.05 eV wide. Within that stretch it comes nearest at 2.07 eV, where ε is 0.80 + 15i across c and −0.87 + 15i along c."]}, "run_times": {"this_property": ["r²SCAN single point with independent-particle optics (7 atoms, 500 k-points, 119 bands, k·p interpolation between the k-points): 72 s on 4 vCPUs (AMD EPYC)."]}}